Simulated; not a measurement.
{"formula": "Sr3PdAu3", "space_group": "C2/m", "property": "Bader charges", "method": {"name": "r²SCAN, with Bader's analysis of the density", "program": "our DFT code", "known_error": "In our tests on over 100 crystals, our DFT code's and VASP's mean charges of an element differed by 0.01 e in the median, and by about 0.3 e at most, in perchlorates, where our DFT code's match a calculation with all the electrons."}, "notes": ["Sites are numbered by element in the order of the structure's list, and are given only where an element's atoms differ by 0.05 e or more.", "A Bader charge is not an oxidation state: in a salt it's usually smaller, and in an alloy it also counts how the atoms share the space.", "Our own script averages the atoms' charges, and gives any maximum of the density on a bond between two like atoms of a non-metal or metalloid to those atoms.", "Electrons between the atoms, as in an electride, count as an atom's unless the density has a maximum there.", "The values leave out spin–orbit coupling."], "values": {"mean_charges_e": {"Sr": 1.39, "Pd": -0.77, "Au": -1.14}, "charges_of_unlike_sites_e": {"Sr1": 1.43, "Sr2": 1.37, "Sr3": 1.38, "Au1": -0.87, "Au2": -1.3, "Au3": -1.24}, "mean_basin_volumes_Å3": {"Sr": 20.4, "Pd": 26.9, "Au": 34.9}}, "structure": {"cell": {"a": 11.466, "b": 4.394, "c": 16.303, "beta": 110.31}, "sites": [["Sr", "4i", 0.0707, 0, 0.403], ["Sr", "4i", 0.1003, 0, 0.9223], ["Sr", "4i", 0.2565, 0, 0.2331], ["Pd", "4i", 0.2502, 0, 0.6315], ["Au", "4i", 0.38, 0, 0.4427], ["Au", "4i", 0.3846, 0, 0.9237], ["Au", "4i", 0.4638, 0, 0.7717]], "relaxed_in": "r²SCAN", "starting_structure": "a calculated one from the Alexandria database"}, "ground_state": {"method": "r²SCAN", "program": "our DFT code", "energy_above_hull_meV_per_atom": 14, "magnetic_order": "none"}, "run_times": {"this_property": ["Our DFT code, r²SCAN single point with Bader charges (14 atoms, 225 k-points): 22 s on 16 vCPUs (AMD EPYC)."]}}